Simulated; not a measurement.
{"formula": "Rb3La2YS6", "space_group": "C2/m", "property": "relaxed structure and formation energy", "method": {"name": "r²SCAN+rVV10", "program": "dft"}, "notes": ["A learned potential took the relaxation's first steps, and DFT finished it. No distortion of lower symmetry was looked for, except any that an order of spins or orbitals brings, so the crystal may be unstable against one.", "The hull is built from a list of measured and predicted phases of these elements, in the same method. Most of those were relaxed by a learned potential and then loosely by DFT, which in a few left the potential's cell as it was.", "In our tests the cohesive energies of 22 transition metals missed by 0.4 eV per atom on average, and a compound carries its elements' errors in proportion.", "A label such as Rb1 counts that element's sites, in the structure's order.", "The formation energy is relative to bcc Rb, double hcp La, hcp Y (ferromagnetic in r²SCAN+rVV10, unlike the real metal; the moments lower that metal by about 40 meV per Y atom) and orthorhombic S₈.", "Our list of phases has no other structure of this formula, so none was compared.", "The gap in r²SCAN+rVV10 is typically 20 to 30% too narrow, by our tests."], "structure": {"cell": {"a": 7.298, "b": 12.643, "c": 7.982, "beta": 107.77}, "sites": [["Rb", "2a", 0, 0, 0], ["Rb", "4g", 0, 0.332, 0], ["La", "4h", 0, 0.1665, 0.5], ["Y", "2d", 0, 0.5, 0.5], ["S", "4i", 0.2454, 0, 0.6989], ["S", "8j", 0.2267, 0.3394, 0.6984]], "relaxed_in": "r²SCAN+rVV10", "before_relaxation": {"source": "a calculated one from the Alexandria database", "space_group": "C2/m", "cell": {"a": 7.35, "b": 12.731, "c": 8.075, "beta": 107.68}, "sites": [["Rb", "2a", 0, 0, 0], ["Rb", "4g", 0, 0.3326, 0], ["La", "4h", 0, 0.1666, 0.5], ["Y", "2d", 0, 0.5, 0.5], ["S", "4i", 0.2434, 0, 0.6956], ["S", "8j", 0.2262, 0.339, 0.6955]]}}, "values": {"formation_energy_eV_per_atom": -2.181, "energy_above_hull_meV_per_atom": 7, "cohesive_energy_eV_per_atom": 4.99, "band_gap_eV": 2.83, "gap_is_direct": false, "least_direct_gap_eV": 3.01, "density_g_per_cm3": 3.86, "volume_Å3_per_atom": 29.22, "magnetic_order": "none", "dimensions_of_bonding": 3, "is_polar": false, "nearest_neighbours_Å": {"Y–S": 2.79, "La–S": 2.9, "Rb–S": 3.31}, "neighbours": {"Rb1": "6 S (4 at 3.31 and 2 at 3.41 Å) [RbS₆ octahedron, angles 76 to 104°]", "Rb2": "6 S (2 at 3.31, 2 at 3.32 and 2 at 3.40 Å) [RbS₆ octahedron, angles 75 to 103°]", "La": "6 S at 2.90 Å [LaS₆ octahedron, angles 82 to 95°]", "Y": "6 S at 2.79 Å [YS₆ octahedron, angles 86 to 94°]", "S1": "1 Y at 2.79 Å, 2 La at 2.90 Å and 3 Rb (2 at 3.32 and 1 at 3.41 Å)", "S2": "1 Y at 2.79 Å, 2 La at 2.90 Å and 3 Rb (2 at 3.31 and 1 at 3.40 Å)"}, "lowest_mixture_of_other_formulas": [{"formula": "RbLaS2", "space_group": "R-3m", "share_of_atoms": 0.667, "formation_energy_eV_per_atom": -2.191, "structure_is_from": "the Materials Project"}, {"formula": "RbYS2", "space_group": "R-3m", "share_of_atoms": 0.333, "formation_energy_eV_per_atom": -2.182, "structure_is_from": "the Materials Project"}], "energy_above_that_mixture_meV_per_atom": 7}, "notes_on_the_results": {"notes": ["Through its 6 S, La shares edges with 3 La and 3 Y. Through its 6 S, Y shares edges with 6 La. That count leaves out Rb.", "No moments survive from a start with parallel spins.", "The band gap is indirect, from Γ to the zone-boundary point k = (0, 1, 0). The least direct gap lies at the zone-boundary point k = (0.5, 0.5, −0.5). Here k is in the reciprocal axes of the conventional cell."], "on_the_method": {"known_error": "On compounds with a large volume per atom in our tests, it missed measured formation enthalpies by 0.06 eV per atom and volumes by 1.7% on average. Its competing phases and elements may have used any of our builds. Put on one zero, their energies agreed within 0.13 meV per atom in nine of ten, but about one magnetic run in fifty ended in another state."}}, "run_times": {"relaxation_and_ground_state": ["The learned potential PET-MAD, first guess at the structure, which DFT may not use (12 atoms): 15 s on 4 vCPUs (AMD EPYC).", "r²SCAN+rVV10 single point (12 atoms, 24 k-points, spin-polarised): 25 s on 4 vCPUs (Intel Xeon).", "r²SCAN+rVV10 single point (12 atoms, 108 k-points): 8 s on 16 vCPUs (AMD EPYC).", "r²SCAN+rVV10 relaxation (12 atoms, 24 k-points, 4 steps): 6 s on 16 vCPUs (AMD EPYC).", "r²SCAN+rVV10 single point with band energies, 2 runs (12 atoms, 30 k-points): 13 s (bands at 69 k-points) and 15 s (bands at 47 k-points) on 16 vCPUs (Intel Xeon).", "r²SCAN+rVV10 single point with band energies (12 atoms, 30 k-points, bands at 15 k-points): 17 s on 4 vCPUs (Intel Xeon).", "Together these used 15 vCPU-minutes."]}}